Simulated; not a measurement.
{"formula": "CaTeO4", "space_group": "Pbcn", "property": "refractive index and optical absorption", "method": {"name": "r²SCAN by independent particles, moved to HSE06's gap, without excitons, local fields, phonons or spin–orbit coupling", "program": "dft", "known_error": "In our tests on 54 crystals with direct gaps over 1.2 eV, it missed the refractive index measured below the gap by 3% on average, while Abbe numbers were about a quarter too high, and absorption near the edge was often only half the measured."}, "notes": ["If p, d or f levels of Te form a band edge, spin–orbit coupling mixes them, which can brighten a weak or forbidden transition, though not one that parity forbids, and can shrink the spread between polarisations.", "The remaining notes are on the crystal's structure and ground state.", "The gap in r²SCAN is typically 20 to 30% too narrow, by our tests."], "caution": "The crystal's structure or ground state is in some doubt; see the notes after the results.", "values": {"refractive_index_at_long_wavelengths": 1.8, "electronic_permittivity": 3.25, "refractive_index_at_589_nm": 1.83, "refractive_index_at_589_nm_by_polarisation": {"along a": 1.79, "along b": 1.85, "along c": 1.84}, "birefringence_at_long_wavelengths": 0.056, "birefringence_at_589_nm": 0.061, "abbe_number": 41, "onset_of_direct_absorption_at_1_per_μm_eV": 4.83, "onset_above_band_gap_eV": 0.48, "onset_of_direct_absorption_at_10_per_μm_eV": 5.31, "direct_absorption_at_589_nm_per_μm": 0, "efficiency_of_an_ideal_solar_cell_0.5_μm_thick_by_direct_absorption_percent": 0.0}, "structure": {"cell": {"a": 5.233, "b": 12.689, "c": 5.005}, "sites": [["Ca", "4c", 0, 0.1697, 0.25], ["Te", "4c", 0, 0.4278, 0.25], ["O", "8d", 0.2021, 0.4559, 0.572], ["O", "8d", 0.2198, 0.327, 0.1159]], "relaxed_in": "r²SCAN", "starting_structure": "a calculated one from the Materials Project"}, "ground_state": {"method": "r²SCAN", "program": "dft", "energy_above_hull_meV_per_atom": 0, "magnetic_order": "none"}, "notes_on_the_results": {"notes": ["Every transition is moved up by 1.14 eV, which makes the least direct gap 4.35 eV, as in HSE06. That is also its band gap.", "The transition across r²SCAN's least direct gap, at Γ, is forbidden or nearly so: its Kane energy 2|p|²/m is under 0.01 eV. The first transition at that point whose mean Kane energy is 1 eV or more lies 0.49 eV higher.", "Direct absorption that is under 1 per μm, but can still matter in a thick piece, begins at the least direct gap of 4.35 eV.", "Some polarisation reaches 1 per μm at 4.56 eV, and at 5.14 eV all of them do, a spread of 0.57 eV. By axis, it is first reached at 4.56 eV along a, 5.14 eV along b and 4.83 eV along c.", "Up to 11 eV, the mean ε₂, smoothed, has peaks of 1.9 at 6.1 eV, 4.7 at 9.6 eV and 6.4 at 10.6 eV.", "The onsets share the error of HSE06's gap. In our tests on crystals other than halides to which it gave 4 to 6 eV, HSE06 missed 14 measured band gaps by 0.4 eV on average, nearly always too narrow, and 28 edges of absorption by as much, either way.", "The remaining notes are on the crystal's structure and ground state.", "Learned potentials relaxed some other structures of this formula and put them higher, and DFT didn't calculate them, so one may still be lower."]}, "run_times": {"this_property": ["HSE06 single point (24 atoms, 18 k-points): 21 s on 16 vCPUs (Intel Xeon).", "r²SCAN single point with independent-particle optics, 2 runs (24 atoms, 60 k-points): 21 s (1 k-point for the optics, 58 empty bands) and 10 min (92 empty bands) on 4 vCPUs (AMD EPYC).", "Together these used 48 vCPU-minutes."]}}